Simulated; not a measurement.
{"formula": "CsBrO3", "space_group": "R3m", "property": "effective masses", "method": {"name": "r²SCAN without spin–orbit coupling or phonons, as the bare bands' conductivity masses, averaged over each edge's carriers at 300 K", "program": "The DFT code and BoltzTraP2 26.3.1", "known_error": "In our tests against HSE06 with spin–orbit coupling, r²SCAN's mean masses were 8% off for the electrons of 12 semiconductors and 13% off for the holes of nine, which were mostly too light."}, "notes": ["A carrier's mass is the harmonic mean over directions.", "The distance to the next band is the least at one k-point, among the states within 0.1 eV of the edge.", "Coordinates of k are in the reciprocal axes of the conventional cell.", "The remaining notes are on the crystal's structure and ground state.", "The gap in r²SCAN is typically 20 to 30% too narrow, by our tests."], "values": {"electron_mass_mₑ": 1.1, "electron_masses_by_direction_mₑ": {"in the ab plane": 1.1, "along c": 1.0}, "electron_density_of_states_mass_mₑ": 1.7, "effective_density_of_conduction_states_at_300_K_per_cm3": 5.8e+19, "conduction_bottom_at": "zone-boundary point k = (0, 0, 1.5)", "distance_to_the_next_conduction_band_eV": 0.0, "hole_mass_mₑ": 2.9, "hole_masses_by_direction_mₑ": {"in the ab plane": 4.9, "along c": 1.6}, "hole_density_of_states_mass_mₑ": 2.9, "effective_density_of_valence_states_at_300_K_per_cm3": 1.2e+20, "valence_top_at": "zone-boundary point k = (0, 0, 1.5)", "distance_to_the_next_valence_band_eV": 0.11}, "structure": {"cell": {"a": 6.514, "c": 8.23}, "sites": [["Cs", "3a", 0, 0, 0], ["Br", "3a", 0, 0, 0.468], ["O", "9b", 0.1344, 0.8656, 0.3848]], "relaxed_in": "r²SCAN", "starting_structure": "a calculated one from the Materials Project"}, "ground_state": {"method": "r²SCAN", "program": "dft", "energy_above_hull_meV_per_atom": 135, "magnetic_order": "none"}, "notes_on_the_results": {"notes": ["Two bands meet at the conduction bottom."]}, "run_times": {"this_property": ["r²SCAN single point with band energies, 6 runs (5 atoms, 108 k-points): from 5 s (bands at 5 k-points) to 17 s (bands at 320 k-points) on 4 vCPUs (AMD EPYC), summing to 75 s.", "BoltzTraP2, band interpolation and Boltzmann transport (5 atoms, 4 bands, 434 irreducible k-points): 31 s on 4 vCPUs (AMD EPYC).", "Together these used 7.1 vCPU-minutes."]}}